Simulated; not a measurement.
{"formula": "YBi(PO4)2", "space_group": "I-4m2", "property": "point defect", "of": {"defect": "Pb on Bi's site"}, "method": {"name": "HSE06 supercell at one k-point, with the atoms held where r²SCAN left them after a search in PBEsol, and corrected for its size", "program": "VASP 6.6.1, with our DFT code for the band gap and the permittivities, and pydefect 0.10.1 for the correction"}, "notes": ["Charges from +1 to −1 were calculated, in a supercell of 72 atoms whose images lie 9.9 Å apart. There, at one mean-value k-point, away from Γ, VASP relaxed nine defect structures with PBEsol, and then, with r²SCAN, the best at each charge that the defect held. A relaxation stops, often at its first step in the second functional, once it is predicted to gain under 4 meV more in the first or 8 meV in the second, and that gain is counted. One that runs out of steps may have up to 50 meV left. The size correction (after Kumagai and Oba) uses a static permittivity of 13.4 to 16.6 by axis.", "Spin–orbit coupling is left out, and could move a level in the 6p shell of Pb by half an eV or more, though hardly one in its 6s shell.", "Only the nearest neighbours are listed, so longer bonds may be left out.", "The remaining notes are on the crystal's structure and ground state.", "With spin–orbit coupling a gap in r²SCAN is usually too narrow, so it needn't be nearer the real one than the gap without."], "caution": "Some of these results are doubtful; see the notes after them.", "structure": {"cell": {"a": 7.015, "c": 6.11}, "sites": [["Y", "2a", 0, 0, 0], ["Bi", "2c", 0, 0.5, 0.25], ["P", "2b", 0, 0, 0.5], ["P", "2d", 0, 0.5, 0.75], ["O", "8i", 0.1696, 0, 0.6606], ["O", "8i", 0.3247, 0, 0.0966]], "relaxed_in": "r²SCAN", "starting_structure": "a calculated one, made by putting other elements into a structure from the Materials Project or the Crystallography Open Database and relaxing it with the learned potential PET-OMat"}, "values": {"host_band_gap_eV": 6.24, "stable_charges": [1, 0, -1], "transition_levels": [{"charges": "+1/0", "above_valence_band_eV": 1.26, "below_conduction_band_eV": 4.99}, {"charges": "0/-1", "above_valence_band_eV": 1.35, "below_conduction_band_eV": 4.89}]}, "ground_state": {"method": "r²SCAN", "program": "our DFT code", "energy_above_hull_meV_per_atom": 22, "magnetic_order": "none"}, "notes_on_the_results": {"notes": ["VASP then ran HSE06 on three of the defect's structures and on the perfect cell, with the atoms held. Those are the states that were stable in r²SCAN or might become so, and the hybrid hasn't tested any other charge. The valence-band top is the perfect cell's highest level, moved by r²SCAN's step from its k-point to the true top, and the gap of 6.2 eV is HSE06's by our DFT code. These values leave out spin–orbit coupling, which narrows the ground state's gap by 1.26 eV.", "As the Fermi level rises through the gap, the defect's charge goes from +1 to 0, then −1. (+1/0) lies 1.26 eV above the valence-band top and 4.99 eV below the conduction-band bottom. (0/−1) lies 1.35 eV above the valence-band top and 4.89 eV below the conduction-band bottom.", "Counting from the valence-band top, the study from r²SCAN's energies, in the same gap, has (+1/0) at 1.32 eV; (0/−1) at 1.48 eV.", "At a charge of −1, it has 8 O at 2.46 to 2.56 Å, where Bi had 8 O at 2.38 to 2.45 Å. At a charge of 0, with one unpaired electron and 41% of the atoms' spin on one Pb, it has 8 O at 2.38 to 2.44 Å, where Bi had 8 O at 2.38 to 2.45 Å. At a charge of +1, it has 8 O at 2.30 to 2.34 Å, where Bi had 8 O at 2.38 to 2.45 Å.", "The charge 0 is stable by only 0.05 eV, which is within this method's error, so it may not be stable at all. In such a compound of Bi, HSE06's gap may be too wide as well as too narrow, and the levels' depths err with it.", "The remaining notes are on the crystal's structure and ground state.", "Without spin–orbit coupling, a wide gap in r²SCAN of an oxide of Bi is typically within about 10% of the measured edge of absorption."], "on_the_method": {"known_error": "Only two deep acceptors' levels were checked, which were 0.06 and 0.13 eV deeper than measured."}}, "run_times": {"this_property": ["Our DFT code, r²SCAN single point (12 atoms, 4×4×4 k-mesh): 8 s on 4 vCPUs (AMD EPYC).", "Our DFT code, HSE06 single point with band energies (12 atoms, 32 k-points, bands at 2 k-points): 12 s on 16 vCPUs (AMD EPYC).", "Our DFT code, r²SCAN single point with band energies (12 atoms, 5×5×5 k-mesh, bands at 4 k-points): 9 s on 4 vCPUs (Intel Xeon).", "Our DFT code, r²SCAN DFPT Γ-point phonons, permittivity and Born charges with their ground state (12 atoms, 4×4×4 k-mesh, further k-points of its own for the field's response): 21 s on 16 vCPUs (AMD EPYC).", "pydefect, finite-size charge corrections, 10 runs: 2 s each on 4 vCPUs (AMD EPYC), summing to 20 s.", "Its runs, timed or not, include those on the perfect crystal, and the semilocal search for the defect's structures."]}}